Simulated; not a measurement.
{"material": "amorphous Zn₄₆In₃₁Zr₂₃ oxide", "nominal_atomic_percent": {"In": 13.0, "O": 58.07, "Zn": 19.29, "Zr": 9.64}, "how_its_cells_were_made": "The learned potential PET-MAD-S 1.6 cooled 6 melts of about 102 atoms (starting temperature 3300 to 3900 K) at 72 to 86 K/ps, with its pressure corrected to DFT's, to 45% of their starting temperature, and then to 300 K in a few ps. VASP, in r²SCAN+rVV10 without spin, then relaxed each glass's atoms and volume at 0 K. Springs kept the hot anions from pairing. So fast a quench leaves more disorder than a real glass has, and the composition may really crystallise or unmix.", "cell": "Number 2 of 6. One cell's values scatter about the glass's.", "atoms_in_the_cell": {"In": 12, "O": 57, "Zn": 19, "Zr": 10}, "structure": {"method": "A learned potential's quench, last relaxed in r²SCAN+rVV10 by our DFT code.", "cubic_cell_side_angstrom": 10.737, "positions_angstrom": {"In": [[5.79, 5.33, 2.17], [0.96, 6.39, 2.11], [1.14, 1.67, 1.99], [6.53, 6.54, 5.59], [0.31, 9.32, 2.57], [1.53, 4.18, 4.43], [9.95, 1.36, 4.6], [8.26, 8.08, 3.22], [8.6, 10.37, 0.45], [5.46, 5.5, 9.16], [2.16, 10.53, 10.14], [9.94, 7.12, 5.81]], "O": [[9.92, 2.03, 2.62], [5.42, 3.2, 4.2], [0.7, 2.5, 5.61], [7.27, 9.36, 4.51], [4.92, 6.3, 0.47], [10.29, 7.74, 3.8], [3.7, 7.06, 8.49], [0.31, 1.23, 8.97], [9.0, 9.7, 9.23], [10.71, 8.89, 6.54], [2.1, 8.2, 2.62], [10.63, 5.16, 5.68], [3.81, 4.3, 8.88], [8.42, 1.65, 0.06], [4.83, 3.46, 1.23], [5.63, 1.44, 9.92], [6.68, 9.61, 0.45], [5.79, 5.13, 6.96], [9.0, 0.54, 6.42], [6.27, 10.18, 7.61], [3.57, 0.61, 1.48], [2.46, 5.74, 3.41], [1.25, 3.94, 8.31], [8.05, 7.77, 6.75], [9.03, 9.84, 2.35], [2.54, 6.95, 6.01], [6.94, 4.29, 9.94], [1.07, 9.19, 8.98], [9.19, 6.59, 9.45], [3.59, 1.84, 6.63], [1.7, 6.16, 0.05], [5.08, 8.01, 5.88], [1.87, 3.04, 0.64], [5.14, 6.02, 4.02], [3.15, 1.4, 9.28], [6.31, 1.4, 2.13], [3.69, 9.82, 7.9], [1.46, 0.16, 6.88], [0.76, 10.64, 0.94], [2.99, 4.37, 6.0], [4.75, 8.52, 2.99], [2.74, 9.33, 5.17], [6.07, 2.26, 7.1], [3.69, 9.12, 10.71], [7.48, 3.94, 2.05], [2.5, 2.4, 3.56], [4.36, 0.57, 4.26], [0.86, 0.23, 3.84], [7.36, 6.88, 1.71], [10.41, 7.67, 0.98], [0.96, 6.81, 7.94], [6.35, 7.46, 9.13], [9.03, 3.3, 7.98], [8.41, 2.88, 4.91], [9.88, 4.15, 10.64], [8.2, 6.23, 4.48], [10.64, 4.72, 2.92]], "Zn": [[9.46, 3.67, 1.72], [5.19, 10.73, 0.48], [8.66, 4.8, 9.14], [3.53, 3.05, 10.4], [9.22, 4.61, 4.31], [3.44, 9.4, 1.92], [5.5, 9.82, 4.17], [7.2, 2.54, 3.47], [8.17, 8.03, 8.68], [1.87, 2.05, 7.88], [6.04, 7.87, 0.49], [10.59, 3.71, 6.96], [7.93, 2.28, 6.78], [1.06, 4.38, 10.28], [9.79, 2.41, 9.67], [8.84, 6.61, 0.59], [3.28, 7.21, 10.51], [7.71, 9.74, 6.3], [0.37, 7.4, 9.76]], "Zr": [[10.34, 10.43, 7.89], [2.47, 5.52, 7.63], [2.45, 0.61, 5.15], [6.72, 2.68, 0.4], [4.39, 2.02, 2.76], [4.82, 3.54, 6.06], [1.97, 8.65, 7.05], [3.47, 7.39, 4.21], [4.86, 0.92, 8.07], [5.15, 8.47, 7.79]]}}, "density": {"method": "The volume that VASP's r²SCAN+rVV10 gave after the learned potential's quench.", "known_error": "It was 4% from the measured density (root mean square) in 45 oxide glasses and dense films.", "g_per_cm3": 5.96}, "thermal_conductivity": {"method": "Calculated by the harmonic theory of Allen and Feldman, in r²SCAN+rVV10 without spin, by our plane-wave PAW DFT code. That relaxed the cell's atoms again at its volume, to 0.003 eV/Å, and found its force constants by perturbation theory, at 500 eV and Γ. They were interpolated to 4×4×4 wavevectors, with the long-ranged forces of the Born charges. A mode's diffusivity sums its couplings to the others by the heat flux, and we gave that sum's delta function a Gaussian's standard deviation of 1 meV, which is four spacings of the lower half of the modes. The modes have Bose–Einstein statistics, and the structure is frozen at every temperature. Anharmonicity, the long free paths of sound waves, any electrons' heat and a film's interfaces are left out.", "known_error": "It usually reads low, and it failed its check on films. For about 55 bulk oxide glasses at room temperature, it gave a median 0.8 of the measured value, and 0.65 to 1.1 for eight in ten. About a quarter of those were measured as diffusivities, which we multiplied by our own heat capacities. For 19 oxide and nitride films the median was 0.8 too, but that range was 0.5 to 1.6, and it predicted the changes between one laboratory's films no better than assuming none. In–Zn and In–Ga–Zn oxides read 0.45 to 0.75, and no oxide of Hf or Zr could be checked. Other temperatures are nearly unchecked, and the cold values can be much lower still, as Si₃N₄'s was at 100 K.", "cautions": ["Some of these results are doubtful; see the notes after them."], "at_300_k_w_per_m_k": 0.847, "along_x_y_and_z_at_300_k_w_per_m_k": [0.862, 0.86, 0.818], "by_temperature_w_per_m_k": {"100 K": 0.48, "150 K": 0.628, "200 K": 0.729, "250 K": 0.799, "300 K": 0.847, "400 K": 0.905, "500 K": 0.937, "600 K": 0.955}, "notes_on_the_results": {"cautions": ["In this cell, some interpolated modes away from Γ are imaginary, and are left out."]}}, "dielectric_response": {"method": "Perturbation theory in r²SCAN+rVV10 by our DFT code, on a shifted 2×2×2 mesh, with the ions' part from the harmonic modes at Γ. One soft mode can dominate that part in a cell.", "known_error": "These weren't themselves checked against measurements. In 356 oxide cells both constants were a median 2% above those of a method in VASP, whose static constant erred by about 25% against measured oxides. That one was 1.6 to 1.8 times too high for five of nine films with much La or Zr, and only 0.4 to 0.6 of the four highest measured constants, those of Nb₂O₅, SrTa₂O₆, LaLuO₃ and a bismuth borate.", "electronic_dielectric_constant": 4.4, "static_dielectric_constant": 21.0, "mean_born_charges_e": {"In": 3.29, "O": -2.28, "Zn": 2.13, "Zr": 4.97}}, "run_times": ["r²SCAN+rVV10 relaxation, perturbation theory with a field and Allen–Feldman sums in our DFT code (98 atoms): 571 s on 16 vCPUs (AMD EPYC)."]}